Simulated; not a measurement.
{"material": "amorphous Zn₃₁Al₃₀In₂₆Ga₁₃ oxide", "nominal_atomic_percent": {"Al": 12.79, "Ga": 5.54, "In": 11.09, "O": 57.36, "Zn": 13.22}, "how_its_cells_were_made": "The learned potential PET-MAD-S 1.6 cooled 6 melts of about 100 atoms (starting temperature 3100 to 4000 K) at 69 to 250 K/ps, with its pressure corrected to DFT's, to 45% of their starting temperature, and then to 300 K in a few ps. VASP, in r²SCAN+rVV10 without spin, then relaxed each glass's atoms and volume at 0 K. Springs kept the hot anions from pairing. So fast a quench leaves more disorder than a real glass has, and the composition may really crystallise or unmix.", "cells": 6, "density": {"method": "The volume that VASP's r²SCAN+rVV10 gave after the learned potential's quench.", "known_error": "It was 4% from the measured density (root mean square) in 45 oxide glasses and dense films.", "g_per_cm3": 5.18}, "thermal_conductivity": {"method": "Calculated by the harmonic theory of Allen and Feldman, in r²SCAN+rVV10 without spin, by our plane-wave PAW DFT code. That relaxed each cell's atoms again at its volume, to 0.003 eV/Å, and found its force constants by perturbation theory, at 500 eV and Γ. They were interpolated to 4×4×4 wavevectors, with the long-ranged forces of the Born charges. A mode's diffusivity sums its couplings to the others by the heat flux, and we gave that sum's delta function a Gaussian's standard deviation of 1.1 to 1.2 meV, which is four spacings of the lower half of the modes. The modes have Bose–Einstein statistics, and the structure is frozen at every temperature. Anharmonicity, the long free paths of sound waves, any electrons' heat and a film's interfaces are left out.", "known_error": "It usually reads low, and it failed its check on films. For about 55 bulk oxide glasses at room temperature, it gave a median 0.8 of the measured value, and 0.65 to 1.1 for eight in ten. About a quarter of those were measured as diffusivities, which we multiplied by our own heat capacities. For 19 oxide and nitride films the median was 0.8 too, but that range was 0.5 to 1.6, and it predicted the changes between one laboratory's films no better than assuming none. In–Zn and In–Ga–Zn oxides read 0.45 to 0.75, and no oxide of Hf or Zr could be checked. Other temperatures are nearly unchecked, and the cold values can be much lower still, as Si₃N₄'s was at 100 K.", "numerical_tests": "In tests on three to fourteen oxide cells each, other k-points, a higher cutoff or HSE06 moved the value at 300 K by under 2%. Twice the atoms moved Al₂O₃'s by 2%, and SiO₂'s by −1 ± 8%. VASP's force constants, with our own sum, agreed within 3% in two cells.", "cautions": ["Some of these results are doubtful; see the notes after them."], "at_300_k_w_per_m_k": 0.797, "its_standard_error_over_the_cells": 0.01, "by_cell_at_300_k_w_per_m_k": {"1": 0.766, "2": 0.781, "3": 0.807, "4": 0.801, "5": 0.79, "6": 0.836}, "thermal_diffusivity_at_300_k_mm2_per_s": 0.314, "by_temperature_w_per_m_k": {"100 K": 0.423, "150 K": 0.569, "200 K": 0.673, "250 K": 0.745, "300 K": 0.797, "400 K": 0.861, "500 K": 0.897, "600 K": 0.919}, "notes_on_the_results": {"cautions": ["In cells 1 and 4, the Bragg reflections are near or over our limit for a glass, so there may be some crystalline order."]}}, "minimum_thermal_conductivity": {"method": "Cahill and Pohl's formula, for comparison, with the speeds of sound from Voigt's averages of VASP's r²SCAN+rVV10 elastic constants. For those a learned potential proposed how the ions follow a strain.", "known_error": "For about 75 oxides and nitrides, the value at 300 K was a median 1.0 times the measured one, and 0.7 to 1.6 for eight in ten. Such cells' Young's moduli average about a fifth under the measured ones, so the speeds are probably a tenth low.", "longitudinal_and_transverse_speeds_km_per_s": [5.63, 2.88], "at_300_k_w_per_m_k": 1.0, "at_high_temperature_w_per_m_k": 1.2}, "thermodynamics": {"method": "Our harmonic sums over the same r²SCAN+rVV10 modes of our DFT code, at constant volume.", "known_error": "They weren't checked against measurements. They leave out anharmonicity, expansion, the glass transition and the configurational entropy.", "heat_capacity_j_per_g_k": {"100 K": 0.205, "150 K": 0.304, "200 K": 0.384, "250 K": 0.444, "300 K": 0.49, "400 K": 0.549, "500 K": 0.583, "600 K": 0.604}, "vibrational_entropy_at_300_k_j_per_k_and_mole_of_atoms": 19.6, "zero_point_energy_mev_per_atom": 70.6}, "vibrations": {"method": "Our sums over the same harmonic r²SCAN+rVV10 modes and Allen–Feldman diffusivities of our DFT code, with the cells pooled. A participation ratio is 1 where all atoms share a mode's energy equally.", "known_error": "They weren't checked against measurements. In four cells of various glasses, VASP's wavenumbers agreed within about 5 cm⁻¹ (root mean square). So small a cell describes the lowest band poorly, and overstates a localised mode's participation ratio.", "columns": ["per cent of the modes", "their mean diffusivity in mm²/s", "per cent of the conductivity at 300 K", "their mean participation ratio at Γ", "per cent of the infrared intensity at Γ, by the Born charges of every cell"], "by_wavenumber_per_cm": {"0 to 50": [1.4, 0.906, 5.4, 0.15, 0.1], "50 to 100": [7.8, 0.473, 15.6, 0.23, 1.2], "100 to 150": [10.5, 0.402, 17.5, 0.29, 1.9], "150 to 200": [9.2, 0.372, 13.8, 0.36, 3.1], "200 to 250": [7.7, 0.321, 9.6, 0.39, 4.1], "250 to 300": [6.7, 0.262, 6.5, 0.4, 5.3], "300 to 350": [6.7, 0.254, 6.0, 0.36, 7.0], "350 to 400": [6.5, 0.253, 5.4, 0.35, 7.5], "400 to 450": [6.3, 0.249, 4.8, 0.34, 8.4], "450 to 500": [6.2, 0.235, 4.1, 0.29, 10.4], "500 to 550": [5.7, 0.227, 3.3, 0.27, 10.1], "550 to 600": [5.5, 0.2, 2.6, 0.23, 8.0], "600 to 650": [4.7, 0.189, 1.9, 0.2, 7.0], "650 to 700": [4.3, 0.161, 1.3, 0.17, 7.4], "700 to 750": [3.2, 0.156, 0.9, 0.13, 5.1], "750 to 800": [2.9, 0.128, 0.6, 0.1, 4.6], "800 to 850": [2.8, 0.123, 0.5, 0.08, 5.2], "850 to 900": [1.5, 0.102, 0.2, 0.06, 2.4], "900 to 950": [0.4, 0.049, 0.0, 0.04, 0.7], "950 to 1000": [0.1, 0.014, 0.0, 0.02, 0.3]}}, "dielectric_response": {"method": "Perturbation theory in r²SCAN+rVV10 by our DFT code, on a shifted 2×2×2 mesh, with the ions' part from the harmonic modes at Γ. One soft mode can dominate that part in a cell, so these are medians over every cell.", "known_error": "These weren't themselves checked against measurements. In 356 oxide cells both constants were a median 2% above those of a method in VASP, whose static constant erred by about 25% against measured oxides. That one was 1.6 to 1.8 times too high for five of nine films with much La or Zr, and only 0.4 to 0.6 of the four highest measured constants, those of Nb₂O₅, SrTa₂O₆, LaLuO₃ and a bismuth borate.", "electronic_dielectric_constant": 3.68, "static_dielectric_constant": 12.0, "mean_born_charges_e": {"Al": 2.79, "Ga": 2.87, "In": 3.15, "O": -1.99, "Zn": 2.09}}, "notes_on_the_results": {"remarks": ["1 of the 6 melts showed Bragg peaks at first, and ended amorphous only when cooled again, faster."]}, "run_times": ["r²SCAN+rVV10 relaxation, perturbation theory with a field and Allen–Feldman sums in our DFT code, 6 runs (96 to 103 atoms): 467 to 546 s each on 16 vCPUs (AMD EPYC)."]}